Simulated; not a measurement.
{"formula": "Au", "space_group": "Fm-3m", "property": "relaxed structure and ground state", "method": {"name": "SCAN", "program": "VASP 6.6.1", "in_general": "The crystal is relaxed with density functional theory in VASP, a plane-wave PAW code, using SCAN, a meta-GGA functional, with spin. DFT starts from a learned potential's guess (PET-MAD or PET-OMat) where that lies near the starting structure, and from the starting structure too where the guess goes far. A few collinear magnetic orders are tried wherever a moment survives, and the relaxation keeps the starting symmetry unless such an order lowers it. All this is at 0 K, for perfectly ordered crystals, without zero-point energy, spin–orbit coupling, a Hubbard U or long-range dispersion forces. VASP gives the energies, forces and stresses, and our own optimiser moves the atoms and the cell, with the stress corrected for the finite cutoff."}, "structure": {"cell": {"a": 4.092}, "sites": [["Au", "4a", 0, 0, 0]], "relaxed_in": "SCAN", "starting_structure": "a measured one from the Crystallography Open Database", "before_relaxation": {"space_group": "Fm-3m", "cell": {"a": 4.072}, "sites": [["Au", "4a", 0, 0, 0]]}}, "values": {"volume_Å3_per_atom": 17.13, "density_g_per_cm3": 19.1, "formation_energy_eV_per_atom": 0.0, "band_gap_eV": 0.0, "magnetic_order": "none"}, "measured": ["Measured at 293 K: a = 4.072 Å (Suh et al., Journal of Materials Science, 1988; COD 9013035). The relaxed volume is 1.5% larger."], "notes_on_the_results": {"notes": ["Relaxed Au: space group Fm-3m, 1 atom in the primitive cell, 17.13 Å³ per atom, 19.10 g/cm³", "Neighbours: Au has 12 Au at 2.89 Å [cuboctahedron].", "Formation energy: 0.000 eV per atom, from fcc Au (space group Fm-3m).", "Magnetism: no moments. No lower state came from starting with parallel spins.", "Band gap (SCAN): none, so it is a metal. The density of states at the Fermi level, averaged over about 0.1 eV, is 0.27 per eV per atom."]}, "run_times": {"this_calculation": ["VASP, SCAN single point, 3 runs (1 atom, light settings): from 20 s (13×13×13 k-mesh) to 40 s (13×13×13 k-mesh, spin-polarised) on 4 vCPUs, summing to 83 s.", "The learned potential PET-OMat, finite-difference Hessian to precondition DFT's relaxation, 2 runs (1 atom): 9 s each on 4 vCPUs (AMD EPYC).", "VASP, SCAN relaxation, 2 runs (1 atom): 1.7 min (14×14×14 k-mesh, 4 steps) and 1.8 min (18×18×18 k-mesh, 3 steps) on 4 vCPUs (AMD EPYC).", "VASP, SCAN single point with band energies (1 atom, 14×14×14 k-mesh, bands at 199 k-points): 65 s on 4 vCPUs (Intel Xeon).", "Together these used 25 vCPU-minutes."]}}